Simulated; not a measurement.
{"formula": "AgRhSe2", "space_group": "R-3m", "property": "band gap", "method": {"name": "HSE06, without phonons or spin–orbit coupling, but for the values that name the coupling", "program": "dft"}, "notes": ["HSE06's band edges were sought on its k-mesh, at points where the ground state's bands lie at or near their edges, and where its own levels pointed to a narrower gap. So a place that symmetry doesn't fix is usually taken from those bands, and is only rough.", "Coordinates of k are in the reciprocal axes of the conventional cell."], "values": {"band_gap_eV": 0.88, "gap_type": "indirect", "valence_top_at": "zone-boundary point k = (0, 0, 1.5)", "conduction_bottom_at": "near k = (0, 0.31, 0.88)", "least_direct_gap_eV": 1.69, "least_direct_gap_at": "near k = (0.02, 0.27, 0.89)", "band_gap_with_spin_orbit_eV": 0.78}, "structure": {"cell": {"a": 3.705, "c": 22.538}, "sites": [["Ag", "3a", 0, 0, 0], ["Rh", "3b", 0, 0, 0.5], ["Se", "6c", 0, 0, 0.1105]], "relaxed_in": "r²SCAN", "starting_structure": "a calculated one from the Alexandria database"}, "ground_state": {"method": "r²SCAN", "program": "dft", "energy_above_hull_meV_per_atom": 30, "band_gap_eV": 0.42, "magnetic_order": "none"}, "notes_on_the_results": {"notes": ["The gap with spin–orbit coupling is HSE06's, less the 0.10 eV that the coupling takes from the gap in r²SCAN on this structure."], "on_the_method": {"known_error": "In our tests on 13 compounds of Ru, Rh or Os without moments, to which it gave under 2.3 eV, HSE06's gap was always wider than the measured one, by 0.35 eV on average."}}, "run_times": {"this_property": ["HSE06 single point with band energies (4 atoms, 200 k-points, bands at 3 k-points): 15 s on 16 vCPUs (AMD EPYC).", "HSE06 single point (4 atoms, 200 k-points): 18 s on 16 vCPUs (AMD EPYC).", "r²SCAN+SOC single point with band energies (4 atoms, 200 k-points, with a search for the band edges over many further k-points): 7 s on 16 vCPUs (AMD EPYC).", "Together these used 11 vCPU-minutes.", "Of these, the runs added for a study of the band edges with spin–orbit coupling (methods run: r²SCAN+SOC) used 1.9 vCPU-minutes.", "A calculation may also rest on runs that weren't added for it."]}}